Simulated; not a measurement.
{"formula": "Zr3Mo", "space_group": "Imm2", "property": "relaxed structure and formation energy", "method": {"name": "r²SCAN", "program": "dft", "known_error": "On alloys and other crystals with few anions or none in our tests, it missed measured formation enthalpies by 0.05 eV per atom and volumes by 1.5% on average. Its competing phases and elements may have used any of our builds. Put on one zero, their energies agreed within 0.13 meV per atom in nine of ten, but about one magnetic run in fifty ended in another state."}, "notes": ["A learned potential took the relaxation's first steps, and DFT finished it. No distortion of lower symmetry was looked for, except any that an order of spins or orbitals brings, so the crystal may be unstable against one.", "The hull is built from a list of measured and predicted phases of these elements, in the same method. Most of those were relaxed by a learned potential and then loosely by DFT, which in a few left the potential's cell as it was.", "In our tests the cohesive energies of 22 transition metals missed by 0.4 eV per atom on average, and a compound carries its elements' errors in proportion.", "The states at the Fermi level are averaged over about 0.1 eV.", "A label such as Zr1 counts that element's sites, in the structure's order.", "The formation energy is relative to ω-Zr (lower in r²SCAN than its usual form) and bcc Mo."], "structure": {"cell": {"a": 3.429, "b": 9.891, "c": 4.973}, "sites": [["Zr", "2a", 0, 0, 0], ["Zr", "4d", 0, 0.2172, 0.4912], ["Mo", "2b", 0, 0.5, 0.0235]], "relaxed_in": "r²SCAN", "before_relaxation": {"source": "a calculated one from the Alexandria database", "space_group": "Imm2", "cell": {"a": 3.435, "b": 9.833, "c": 4.998}, "sites": [["Zr", "2a", 0, 0, 0], ["Zr", "4d", 0, 0.22, 0.4886], ["Mo", "2b", 0, 0.5, 0.0257]]}}, "values": {"formation_energy_eV_per_atom": 0.01, "energy_above_hull_meV_per_atom": 59, "cohesive_energy_eV_per_atom": 5.66, "band_gap_eV": 0.0, "states_at_fermi_level_per_eV_per_atom": 0.83, "unenhanced_sommerfeld_coefficient_mJ_per_K2_per_mol_of_atoms": 1.95, "density_g_per_cm3": 7.28, "volume_Å3_per_atom": 21.09, "magnetic_order": "none", "dimensions_of_bonding": 3, "is_polar": true, "nearest_neighbours_Å": {"Zr–Mo": 2.75}, "neighbours": {"Zr1": "4 Mo (2 at 2.93 and 2 at 3.12 Å) and 10 Zr at 3.25 to 3.43 Å", "Zr2": "2 Mo at 2.75 Å (77° apart) and 10 Zr at 3.09 to 3.43 Å", "Mo": "8 Zr (4 at 2.75, 2 at 2.93 and 2 at 3.12 Å)"}, "shortest_distances_of_other_pairs_Å": {"Mo–Mo": 3.43}, "lowest_mixture_of_other_formulas": [{"formula": "Zr", "share_of_atoms": 0.625}, {"formula": "ZrMo2", "space_group": "Fd-3m", "share_of_atoms": 0.375, "formation_energy_eV_per_atom": -0.13, "structure_is_from": "the Materials Project"}], "energy_above_that_mixture_meV_per_atom": 59}, "notes_on_the_results": {"notes": ["No other structure of this formula was found to lie lower.", "No lower state came from starting with parallel or opposed spins."]}, "run_times": {"relaxation_and_ground_state": ["The learned potential PET-MAD, first guess at the structure, which DFT may not use (4 atoms): 11 s on 4 vCPUs (AMD EPYC).", "r²SCAN single point, 16 runs: from 8 s (4 atoms, 360 k-points, light settings) to 24 s (8 atoms, 180 k-points, spin-polarised, light settings) on 4 vCPUs (AMD EPYC), summing to 3.8 min.", "r²SCAN single point (8 atoms, 240 k-points, spin-polarised, light settings): 11 s on 16 vCPUs (AMD EPYC).", "r²SCAN relaxation, 2 runs (4 atoms, 432 k-points): 18 s (7 steps) and 21 s (4 steps) on 4 vCPUs (AMD EPYC).", "r²SCAN relaxation (4 atoms, 2,560 k-points, 8 steps): 21 s on 16 vCPUs (AMD EPYC).", "r²SCAN single point with band energies (4 atoms, 540 k-points, bands at 408 k-points): 19 s on 4 vCPUs (AMD EPYC).", "Together these used 28 vCPU-minutes."]}}